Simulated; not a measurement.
{"formula": "K3Pb2Cl8", "space_group": "P-1", "property": "electric field gradients and quadrupole couplings", "method": {"name": "r²SCAN+rVV10", "program": "dft", "known_error": "In our tests on 74 crystals, none a known magnet or with a U, 83 quadrupole couplings lay typically 10% from the measured ones, but small ones can be far off, and in four salts with nearly degenerate d orbitals Fe's Mössbauer splittings were mostly 1.6 to 3 times too large."}, "notes": ["The gradients are for atoms at rest. Vzz is the tensor's principal value of largest size. A coupling is the size of eQVzz/h, for the isotope's tabulated quadrupole moment Q (Stone, IAEA, INDC(NDS)-0833, 2021). A site's number counts its element's sites in the structure's order.", "Spin–orbit coupling is left out, which can move the gradients at and beside Pb. In our tests it moved some heavy elements' by next to nothing, and Bi's in Bi₂Se₃ by over half.", "We haven't compared a gradient at Pb1 and Pb2 with measurement, so the known error doesn't cover it.", "The gradients are those of the magnetic state, whose order, uneven filling of the orbitals or slight distortion can give a site a gradient or an asymmetry that the structure's symmetry forbids. Where it makes a site's atoms differ, the largest is given. An NQR line leaves out the hyperfine field of that order, which would split it.", "The remaining notes are on the crystal's structure and ground state.", "r²SCAN+rVV10 can choose the wrong magnetic order, or give one to a crystal that really has none."], "caution": "Some of these results are doubtful; see the notes after them.", "values": {"sites": {"K1": {"Vzz_1e21_V_per_m2": 1.74, "asymmetry": 0.95, "isotope": "39K", "quadrupole_coupling_size_MHz": 2.53, "highest_NQR_line_MHz": 1.45}, "K2": {"Vzz_1e21_V_per_m2": -1.55, "asymmetry": 0.96, "isotope": "39K", "quadrupole_coupling_size_MHz": 2.27, "highest_NQR_line_MHz": 1.3}, "K3": {"Vzz_1e21_V_per_m2": 1.32, "asymmetry": 0.73, "isotope": "39K", "quadrupole_coupling_size_MHz": 1.92, "highest_NQR_line_MHz": 1.04}, "Pb1": {"Vzz_1e21_V_per_m2": 11.6, "asymmetry": 0.41}, "Pb2": {"Vzz_1e21_V_per_m2": -20.3, "asymmetry": 0.66}, "Cl1": {"Vzz_1e21_V_per_m2": 13.3, "asymmetry": 0.18, "Vzz_axis": "towards a neighbouring Pb", "isotope": "35Cl", "quadrupole_coupling_size_MHz": 26.2, "highest_NQR_line_MHz": 13.2}, "Cl2": {"Vzz_1e21_V_per_m2": 7.96, "asymmetry": 0.54, "Vzz_axis": "towards a neighbouring Pb", "isotope": "35Cl", "quadrupole_coupling_size_MHz": 15.7, "highest_NQR_line_MHz": 8.24}, "Cl3": {"Vzz_1e21_V_per_m2": 11.5, "asymmetry": 0.6, "Vzz_axis": "towards a neighbouring Pb", "isotope": "35Cl", "quadrupole_coupling_size_MHz": 22.8, "highest_NQR_line_MHz": 12.0}, "Cl4": {"Vzz_1e21_V_per_m2": 4.56, "asymmetry": 0.52, "Vzz_axis": "towards a neighbouring Pb", "isotope": "35Cl", "quadrupole_coupling_size_MHz": 9.0, "highest_NQR_line_MHz": 4.7}}}, "structure": {"cell": {"a": 8.508, "b": 8.82, "c": 8.733, "alpha": 60.51, "beta": 60.46, "gamma": 62.06}, "sites": [["K", "1a", 0, 0, 0], ["K", "1d", 0.5, 0, 0], ["K", "1g", 0, 0.5, 0.5], ["Pb", "1c", 0, 0.5, 0], ["Pb", "1e", 0.5, 0.5, 0], ["Cl", "2i", 0.2159, 0.2877, 0.785], ["Cl", "2i", 0.231, 0.2845, 0.2174], ["Cl", "2i", 0.2358, 0.7115, 0.7896], ["Cl", "2i", 0.2689, 0.7325, 0.2156]], "relaxed_in": "r²SCAN+rVV10", "starting_structure": "a calculated one from the Materials Project"}, "ground_state": {"method": "r²SCAN+rVV10", "program": "dft", "energy_above_hull_meV_per_atom": 107, "magnetic_order": "antiferromagnetic", "kind_of_order_is_decided_in_this_method": false}, "notes_on_the_results": {"notes": ["By Löwdin's projections, Cl1's p orbital along the axis of Vzz holds 1.68 electrons, and the two across it 1.94 each on average; Cl2's p orbital along the axis of Vzz holds 1.73 electrons, and the two across it 1.89 each on average; Cl3's p orbital along the axis of Vzz holds 1.68 electrons, and the two across it 1.89 each on average. These counts move charge from anions to cations, so they compare only between sites with like neighbours, and to about 0.03 electron. In our tests such counts followed large changes of a gradient, but not always those of about 10%.", "Where the asymmetry is near 1, Vzz's sign and axis say little.", "The remaining notes are on the crystal's structure and ground state.", "The magnetic order is undecided, since the lowest states are too close to rank with confidence. The spins lie 8.5 Å or more apart and hardly couple, so they would be paramagnetic at all but the lowest temperatures.", "The gap depends on the order: in r²SCAN+rVV10 and on the same k-points, another state, with a net moment of 1.0 μB per formula unit, has a gap that is 0.14 eV narrower.", "In r²SCAN+rVV10, a gap as narrow as this crystal's is often half the real one, or less.", "By the formula's charges, its Pb has a partly filled s shell, so in the real crystal those ions may split into two valences, and have no moments. In our tests the lowest forms of BaBiO₃, SrBiO₃ and BiO₂ had two Bi sites and no moments."]}, "run_times": {"this_property": ["r²SCAN+rVV10 single point with electric field gradients (26 atoms, 45 k-points, spin-polarised): 1.8 min on 16 vCPUs (AMD EPYC).", "r²SCAN+rVV10 single point (26 atoms, 45 k-points, spin-polarised): 2.7 min on 16 vCPUs (AMD EPYC).", "Together these used 72 vCPU-minutes."]}}